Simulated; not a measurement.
{"reaction": "Ti(OMe)4(OH2) → Ti(OMe)4 + H2O", "what": "Loss of OH2 from aquatetramethoxotitanium as a neutral molecule, in the gas", "ligands": {"OMe": "methoxo", "OH2": "aqua"}, "about": "Each species is calculated as one uncharged molecule in vacuum, in its lowest form found, whatever its form in a real solid, liquid or vapour. Molecules are chosen to fill series, and some have never been made.", "series": ["Loss of OH2 from M(OMe)4(OH2) as a neutral molecule, in the gas", "Loss of L from Ti(OMe)4L as a neutral molecule, in the gas", "Loss of OH2 from Ti(OH2)Z4 as a neutral molecule, in the gas"], "method": {"program": "The DFT code, in Gaussian basis sets, with all electrons and scalar relativity (X2C).", "structures": "Shapes, conformers and spins were searched with the learned potential OrbMol-v2. The lowest few of each spin were then relaxed in PBE0-D3(BJ), which also gave the harmonic vibrations. That used x2c-TZVPPall on C and H, and the energies' basis on other atoms.", "energies": "Single points on those structures, each with a search for lower electronic states, in x2c-TZVPPall (quadruple zeta from K on) with added diffuse functions, and with no counterpoise correction. Open shells are unrestricted, and so is a singlet where that lowers it. Each species has the spin that is lowest in ωB97M-V, which is the main method. ωB97M(2) is a double hybrid.", "CCSD(T)": "On restricted Hartree–Fock orbitals, in x2c-TZVPPall, plus MP2's change on going to x2c-QZVPPall with added diffuse functions. Hf to Hg instead have cc-pwCVTZ-PP and cc-pwCVQZ-PP, with core potentials. The valence is correlated, with any shells just under it, and the rest is frozen. It isn't extrapolated to a complete basis.", "thermal_terms": "An ideal gas at 1 bar, of rigid rotors with PBE0-D3(BJ)'s unscaled harmonic vibrations. The entropy of modes under about 100 cm⁻¹ is damped by Grimme's formula. Only one conformer counts, so entropies and free energies of floppy molecules are rough. All the methods share these terms, and the spin–orbit shift.", "charges_and_bond_orders": "Intrinsic charges and spin populations come from the DFT code's own form of intrinsic atomic orbitals, and bond orders are Wiberg–Mayer indices in similar orbitals.", "spin_orbit_coupling": "Only degenerate radicals' first-order lowering is counted, from their PBE0 orbitals, or for a free atom from the DFT code's built-in PBE atom."}, "check_against_measurements": "This reaction counts as unchecked, as the check had too few cases like it. On 25 measured binding enthalpies of neutral ligands (mostly CO on transition metals, and amines and ethers on group 13), ωB97M-V is off by a mean of 13 kJ/mol (12%), and misses the marks that were set beforehand.", "check_of_the_search": "Of 139 random reactions that were searched again, with 2.5 times the effort and other random starts, 0 of 263 species and 2 of 32 saddles came out over 4 kJ/mol lower. The largest fall in a barrier was 41 kJ/mol (13%). The reaction enthalpies moved by a mean of 0.1 kJ/mol (0.04%). That leaves out 1 whose repeat hadn't ended.", "products_less_reactants": {"enthalpy_at_298_K_kJ_per_mol": {"ωB97M-V": 36.0, "PBE0-D3(BJ)": 30.5, "r²SCAN-D4": 37.6, "ωB97M(2)": 36.9, "CCSD(T)": 39.2}, "agreement": "The 5 values agree on its sign. They span 9 kJ/mol, or 24% of ωB97M-V's.", "its_parts_kJ_per_mol": {"ωB97M-V electronic energy": 42.9, "spin–orbit shift": 0.0, "PBE0-D3(BJ) zero-point energy": -11.7, "heating to 298 K": 4.8}, "PBE0-D3(BJ)_entropy_at_298_K_J_per_mol_K": 155, "ωB97M-V_Gibbs_energy_at_1_bar_kJ_per_mol": {"298 K": -10, "500 K": -39, "700 K": -66}, "D3(BJ)_dispersion's_part_of_PBE0's_value_kJ_per_mol": 9.8}, "the_broken_bond_in_PBE0-D3(BJ)": {"ligand": "OH2", "distances_Å": {"Ti–O": 2.386}, "bond_order": 0.17, "relaxed_force_constant_N_per_m": 28, "ligand's_intrinsic_charge_e": 0.05, "ligand's_Bader_charge_e": 0.03, "electronic_energy_to_part_the_unrelaxed_fragments_kJ_per_mol": 61, "their_relaxation_afterwards_kJ_per_mol": {"the rest": -23, "the ligand": 0}}, "ceilings_on_the_rate": {"method": "A rough ceiling, as no path was searched: the equilibrium constant, times the rate at which the two products would rejoin if every collision of hard spheres 5 Å across did so, and at most kT/h. A barrier to rejoining, a change of spin or the need to line up makes the real rate lower, perhaps by powers of ten. It's the forward rate alone, in the high-pressure limit, so a small molecule at a reactor's pressure can be far slower, and a surface far faster. The rates aren't checked against measurements, and an error of 10 kJ/mol changes one 8-fold at 300 °C. The methods share their entropies, whose error can be tenfold too, and isn't in the spread.", "200 °C": "In every method it's at the cap that kT/h sets, 10^13.0 per s, so the energies don't limit it.", "300 °C": "In every method it's at the cap that kT/h sets, 10^13.1 per s, so the energies don't limit it.", "400 °C": "In every method it's at the cap that kT/h sets, 10^13.1 per s, so the energies don't limit it."}, "species": [{"species": "Ti(OMe)4(OH2)", "name": "aquatetramethoxotitanium", "formula": "C4H14O5Ti", "spin": "singlet", "starts_relaxed": {"by the learned potential": 56, "by DFT, until clearly higher": 5}, "in_PBE0-D3(BJ)": {"bonds_to_the_centre": [{"ligand": "OMe", "count": 2, "distances_Å": {"Ti–O": 1.791}, "bond_order": 0.97, "relaxed_force_constant_N_per_m": 350, "ligand's_intrinsic_charge_e": -0.37}, {"ligand": "OMe", "count": 2, "distances_Å": {"Ti–O": 1.839}, "bond_order": 0.84, "relaxed_force_constant_N_per_m": 253, "ligand's_intrinsic_charge_e": -0.43}, {"ligand": "OH2", "count": 1, "distances_Å": {"Ti–O": 2.386}, "bond_order": 0.17, "relaxed_force_constant_N_per_m": 28, "ligand's_intrinsic_charge_e": 0.05}], "angles_degrees": {"O–Ti–O": [75, 76, 85, 101, 102, 114, 117, 174]}, "centre's_charge_e": {"intrinsic": 1.52, "Bader": 2.34}, "dipole_moment_D": 0.33, "highest_filled_level_eV": -7.42, "orbital_gap_eV": 6.57, "zero_point_energy_kJ_per_mol": 505.1, "entropy_at_298_K_J_per_mol_K": 555, "strongest_harmonic_infrared_bands_[cm⁻¹,km/mol]": [[531, 615], [653, 383], [1143, 643], [1186, 478], [3003, 336]], "atoms_Å": "Ti 0.000 0.000 0.000; C 1.542 1.041 2.432; O 0.881 0.985 1.210; H 1.007 1.701 3.122; H 1.612 0.047 2.883; H 2.554 1.435 2.296; C -2.956 -0.255 0.157; O -1.654 -0.642 0.483; H -3.449 0.199 1.023; H -2.965 0.469 -0.665; H -3.542 -1.129 -0.149; C -0.281 2.616 -1.418; O -0.436 1.248 -1.207; H 0.257 2.796 -2.354; H -1.260 3.100 -1.490; H 0.279 3.076 -0.597; C 1.433 -1.136 -2.343; O 0.989 -1.170 -1.019; H 1.192 -2.079 -2.845; H 0.965 -0.319 -2.903; H 2.519 -1.000 -2.379; O 0.472 -1.823 1.465; H -0.454 -2.088 1.507; H 0.868 -2.341 0.755"}}, {"species": "Ti(OMe)4", "name": "tetramethoxotitanium", "formula": "C4H12O4Ti", "spin": "singlet", "starts_relaxed": {"by the learned potential": 32, "by DFT, until clearly higher": 2}, "in_PBE0-D3(BJ)": {"bonds_to_the_centre": [{"ligand": "OMe", "count": 4, "distances_Å": {"Ti–O": 1.792}, "bond_order": 0.96, "relaxed_force_constant_N_per_m": 346, "ligand's_intrinsic_charge_e": -0.38}], "angles_degrees": {"O–Ti–O": [109, 110]}, "centre's_charge_e": {"intrinsic": 1.51, "Bader": 2.32}, "dipole_moment_D": 0.08, "highest_filled_level_eV": -7.65, "orbital_gap_eV": 7.07, "zero_point_energy_kJ_per_mol": 436.7, "entropy_at_298_K_J_per_mol_K": 522, "strongest_harmonic_infrared_bands_[cm⁻¹,km/mol]": [[644, 595], [1167, 660], [1192, 1171], [3005, 403], [3076, 275]], "atoms_Å": "Ti 0.000 0.000 0.000; C -1.435 -0.094 2.677; O -1.194 -0.239 1.314; H -0.596 0.398 3.181; H -2.335 0.509 2.838; H -1.592 -1.073 3.140; C 0.354 -2.254 -2.008; O 0.362 -1.560 -0.803; H 1.362 -2.606 -2.247; H 0.006 -1.621 -2.831; H -0.305 -3.126 -1.939; C -1.805 1.880 -1.556; O -0.682 1.138 -1.204; H -2.161 1.580 -2.547; H -1.558 2.946 -1.591; H -2.620 1.736 -0.839; C 2.861 0.397 0.924; O 1.514 0.661 0.696; H 3.149 -0.582 0.526; H 3.071 0.407 1.998; H 3.481 1.162 0.447"}}, {"species": "H2O", "name": "water", "formula": "H2O", "smiles": "O", "spin": "singlet"}], "run_times": ["search over shapes, conformers and spins, with the learned potential OrbMol-v2, 3 runs (3 to 24 atoms): 13 to 523 s each on 4 vCPUs (AMD EPYC).", "PBE0-D3(BJ) relaxations and vibrations, in the DFT code, 2 runs (21 to 24 atoms): 201 to 597 s each on 8 vCPUs (AMD EPYC).", "single points in four functionals, with PBE0's charges and bond orders, in the DFT code, 2 runs (21 to 24 atoms): 91 to 233 s each on 8 vCPUs (AMD EPYC).", "PBE0-D3(BJ) relaxations and vibrations, in the DFT code (3 atoms): 7 s on 4 vCPUs (AMD EPYC).", "single points in four functionals, with PBE0's charges and bond orders, in the DFT code (3 atoms): 13 s on 4 vCPUs (AMD EPYC).", "CCSD(T) in a triple-zeta basis, and MP2 in a quadruple-zeta one, in the DFT code (24 atoms): 32 s on one H200.", "CCSD(T) in a triple-zeta basis, and MP2 in a quadruple-zeta one, in the DFT code (21 atoms): 356 s on 32 vCPUs (AMD EPYC).", "CCSD(T) in a triple-zeta basis, and MP2 in a quadruple-zeta one, in the DFT code (3 atoms): 3 s on 4 vCPUs (AMD EPYC).", "PBE0-D3(BJ) single points of the two unrelaxed fragments, in the DFT code (21 atoms): 26 s on 8 vCPUs (Intel Xeon)."]}